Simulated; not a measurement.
{"formula": "Mg3TeSe2", "space_group": "Cc", "property": "vacancy", "of": {"defect": "Se vacancy", "site": ["Se", "4a", 0.3947, 0.4175, 0.1332], "charge": 0}, "method": {"name": "r²SCAN+rVV10 supercell, relaxed in a fixed cell", "program": "dft", "known_error": "In 25 pure metals the vacancy's energy was 0.3 eV from the measured one on average and up to 1.1 eV off, and five vacancies other than O's in compounds with a gap were 0.2 to 1.1 eV too low; no alloy or metallic compound was checked, and of magnetic compounds only two oxides, whose O vacancies were 0.3 and 0.9 eV too high."}, "notes": ["It is in a supercell of 60 atoms that repeats every 12.2 Å.", "In the compound the chemical potential of Se is at most its element's, and wherever it is lower, the vacancy costs less by as much.", "Only the neutral defect was calculated, though in a crystal with a gap a charged one may cost less.", "An element's sites are numbered in the order in which the structure lists them.", "The values leave out spin–orbit coupling.", "The remaining notes are on the crystal's structure and ground state.", "The gap in r²SCAN+rVV10 is typically 20 to 30% too narrow, by our tests.", "With spin–orbit coupling a gap in r²SCAN+rVV10 is usually too narrow, so it needn't be nearer the real one than the gap without."], "structure": {"cell": {"a": 7.461, "b": 12.939, "c": 7.452, "beta": 109.3}, "sites": [["Mg", "4a", 0, 0.0824, 0], ["Mg", "4a", 0.0262, 0.239, 0.5018], ["Mg", "4a", 0.031, 0.4057, 0.0222], ["Te", "4a", 0.3934, 0.086, 0.1308], ["Se", "4a", 0.3928, 0.2544, 0.6339], ["Se", "4a", 0.3947, 0.4175, 0.1332]], "relaxed_in": "r²SCAN+rVV10", "starting_structure": "a calculated one from the Alexandria database"}, "values": {"formation_energy_with_its_atom_put_in_its_element_eV": 4.51, "the_same_with_no_atom_moved_eV": 4.87, "element_as": "trigonal Se (space group P3_121)", "change_of_net_moment_muB": 0.0}, "ground_state": {"method": "r²SCAN+rVV10", "program": "dft", "energy_above_hull_meV_per_atom": 27, "magnetic_order": "none"}, "notes_on_the_results": {"notes": ["Of the sites that DFT relaxed, the cheapest is Se2.", "Relaxing moves the nearest atoms: 4 Mg by 0.25 to 0.37 Å inwards. The only distance that shortens by 0.4 Å or more, to under 3.6 Å, is Mg–Mg, from 4.09 to 3.56 Å.", "The crystal's gap in r²SCAN+rVV10 is 2.95 eV, and the vacancy leaves 2.0 electrons in it, about 0.7 eV above the valence band.", "A learned potential (PET-OMat) gave DFT its first guesses, and found no other low minimum by pushing the atoms around this vacancy. From the undistorted crystal, DFT reached the same energy. Also relaxed: Se1, 0.02 eV higher (its largest move is Mg's 0.34 Å and its highest filled level lies about 0.7 eV above the valence band)."]}, "run_times": {"this_property": ["The learned potential PET-OMat, relaxations of a supercell with a vacancy (59 atoms, 2 defect positions): 49 s on 16 vCPUs (AMD EPYC).", "r²SCAN+rVV10 relaxation in a fixed cell, 5 runs (6 k-points): from 34 s (59 atoms, 4 steps) to 71 s (59 atoms, 5 steps) on 16 vCPUs, summing to 4.4 min.", "r²SCAN+rVV10 single point, 12 runs (59 atoms): from 19 s (6 k-points) to 1.9 min (6 k-points, spin-polarised) on 16 vCPUs, summing to 12 min.", "r²SCAN+rVV10 single point, 2 runs (12 atoms): 8 s (30 k-points) and 23 s (60 k-points) on 4 vCPUs.", "Together these used 4.5 vCPU-hours.", "Its runs, timed or not, include those on the perfect crystal, but not any shared ones behind its element's energy."]}}